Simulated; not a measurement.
{"formula": "BiScO3", "space_group": "R3c", "property": "point defect", "of": {"defect": "interstitial H"}, "method": {"name": "HSE06 supercell at one k-point, with the atoms held where r²SCAN left them after a search in PBEsol, and corrected for its size", "program": "VASP 6.6.1, with our DFT code for the band gap and the permittivities, and pydefect 0.10.1 for the correction", "known_error": "Hydrogen's levels were 0.09 eV from measured ones on average in eight semiconductors, though in wide gaps it came out deep where a shallow state is also seen."}, "notes": ["Charges from +1 to −1 were calculated, in a supercell of 60 atoms whose images lie 10.0 Å apart. There, at one mean-value k-point, away from Γ, VASP relaxed ten defect structures with PBEsol, and then, with r²SCAN, the best at each charge that the defect held. A relaxation stops, often at its first step in the second functional, once it is predicted to gain under 4 meV more in the first or 8 meV in the second, and that gain is counted. One that runs out of steps may have up to 50 meV left. The size correction (after Kumagai and Oba) uses a static permittivity of 26 to 40 by axis.", "Only its likeliest places were calculated, so a lower one may have been missed. Only the nearest neighbours are listed, so longer bonds may be left out.", "In such a compound of Bi, HSE06's gap may be too wide as well as too narrow, and the levels' depths err with it.", "The remaining notes are on the crystal's structure and ground state.", "With spin–orbit coupling a gap in r²SCAN is usually too narrow, so it needn't be nearer the real one than the gap without."], "caution": "Some of these results are doubtful; see the notes after them.", "structure": {"cell": {"a": 5.756, "c": 14.423}, "sites": [["Bi", "6a", 0, 0, 0], ["Sc", "6a", 0, 0, 0.2148], ["O", "18b", 0.1013, 0.359, 0.2772]], "relaxed_in": "r²SCAN", "starting_structure": "a calculated one from the Materials Project"}, "values": {"host_band_gap_eV": 4.29, "stable_charges": [1, -1], "transition_levels": [{"charges": "+1/-1", "above_valence_band_eV": 3.32, "below_conduction_band_eV": 0.97}]}, "ground_state": {"method": "r²SCAN", "program": "our DFT code", "energy_above_hull_meV_per_atom": 27, "magnetic_order": "none"}, "notes_on_the_results": {"notes": ["VASP then ran HSE06 on four of the defect's structures and on the perfect cell, with the atoms held. Those are the states that were stable in r²SCAN or might become so, and the hybrid hasn't tested any other charge. The valence-band top is the perfect cell's highest level, moved by r²SCAN's step from its k-point to the true top, and the gap of 4.3 eV is HSE06's by our DFT code. These values leave out spin–orbit coupling, which narrows the ground state's gap by 0.46 eV.", "As the Fermi level rises through the gap, the defect's charge goes from +1 to −1. (+1/−1) lies 3.32 eV above the valence-band top and 0.97 eV below the conduction-band bottom. It takes more than one electron at once (negative U), and there the charge 0 lies 0.58 eV higher.", "Counting from the valence-band top, the study from r²SCAN's energies, in the same gap, has (+1/−1) at 3.12 eV.", "At a charge of +1, it has 1 O at 0.99 Å. At a charge of −1, it has 1 Bi at 1.86 Å and 1 Sc at 1.96 Å.", "At a charge of −1, HSE06 leaves a force of 0.8 eV/Å, net of any in the perfect cell, on an atom, so that state might gain up to some tenths of an eV by relaxing.", "Another form of this crystal is 2 meV per atom lower, so this one may be unstable to a distortion that this supercell can't hold.", "The remaining notes are on the crystal's structure and ground state.", "Without spin–orbit coupling, a wide gap in r²SCAN of an oxide of Bi is typically within about 10% of the measured edge of absorption."]}, "run_times": {"this_property": ["Our DFT code, r²SCAN single point (10 atoms, 4×4×4 k-mesh): 10 s on 4 vCPUs (Intel Xeon).", "Our DFT code, HSE06 single point with band energies (10 atoms, 50 k-points, bands at 4 k-points): 23 s on 16 vCPUs (AMD EPYC).", "Our DFT code, r²SCAN single point with band energies (10 atoms, 5×5×5 k-mesh, bands at 4 k-points): 6 s on 4 vCPUs (AMD EPYC 9R45).", "Our DFT code, r²SCAN DFPT Γ-point phonons, permittivity and Born charges with their ground state (10 atoms, 4×4×4 k-mesh, further k-points of its own for the field's response): 18 s on 16 vCPUs (AMD EPYC).", "pydefect, finite-size charge corrections, 21 runs: 2 to 4 s each on 4 vCPUs, summing to 51 s.", "Its runs, timed or not, include those on the perfect crystal, and the semilocal search for the defect's structures."]}}